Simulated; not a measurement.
{"formula": "KCaF3", "space_group": "Pnma", "property": "point defect", "of": {"defect": "Y on Ca's site"}, "method": {"name": "r²SCAN supercell at one k-point, searched from several starting structures in PBEsol, corrected for its size, and set against HSE06's band edges", "program": "VASP 6.6.1, with our DFT code for the band edges and the permittivity, and pydefect 0.10.1 for the correction"}, "notes": ["Charges from +1 to −1 were calculated, in a supercell of 80 atoms whose images lie 12.2 Å apart. There, at one mean-value k-point, away from Γ, VASP relaxed twelve defect structures with PBEsol, and then, with r²SCAN, the best at each charge that the defect held. A relaxation stops, often at its first step in the second functional, once it is predicted to gain under 4 meV more in the first or 8 meV in the second, and that gain is counted. One that runs out of steps may have up to 50 meV left. The size correction (after Kumagai and Oba) uses a static permittivity of 7.2 to 10.0 by axis.", "Only the nearest neighbours are listed, so longer bonds may be left out. Where Y has a partly filled d shell, its levels are less sure, since r²SCAN misplaces such a shell. HSE06 often makes so wide a gap too narrow, by a few tenths of an eV or, in the widest, by over 2 eV, so levels may lie further from one edge or both than is given, and one just inside the true gap may be missed. The edges' error also passes into the formation energies of charged states, and of those with a shallow or localised carrier.", "The remaining notes are on the crystal's structure and ground state.", "The gap of a halide in r²SCAN is typically 25 to 35% too narrow, by our tests."], "caution": "Some of these results are doubtful; see the notes after them.", "structure": {"cell": {"a": 6.227, "b": 8.697, "c": 6.113}, "sites": [["K", "4c", 0.0422, 0.25, 0.4891], ["Ca", "4a", 0, 0, 0], ["F", "4c", 0.4719, 0.25, 0.5831], ["F", "8d", 0.2096, 0.5443, 0.708]], "relaxed_in": "r²SCAN", "starting_structure": "a calculated one from the Materials Project"}, "values": {"host_band_gap_eV": 8.96, "stable_charges": [1, 0], "further_charges_may_be_stable": true, "transition_levels": [{"charges": "+1/0", "above_valence_band_eV": null, "below_conduction_band_eV": null}], "formation_energy_with_fermi_level_at_valence_band_top_eV": {"+1": -6.92, "0": null, "-1": 9.94}, "formation_energy_with_fermi_level_in_mid_gap_eV": -2.43, "growth_for_these_energies": {"favours_the_defect": "most", "chemical_potentials_from_elements_at_0_K_eV": {"Y": -0.87, "Ca": -1.02}, "in_equilibrium_with": ["elemental K", "solid CaF₂ from the Materials Project", "solid KF from the Materials Project", "solid K₂YF₅ from the Materials Project"]}, "unpaired_electrons": {"+1": 0, "0": 1}}, "ground_state": {"method": "r²SCAN", "program": "our DFT code", "energy_above_hull_meV_per_atom": 1, "magnetic_order": "none"}, "notes_on_the_results": {"notes": ["Aligned by the mean electrostatic potential, HSE06's valence-band top lies 1.04 eV below r²SCAN's, and its conduction-band bottom 0.26 eV above r²SCAN's, whose gap is 7.66 eV with the supercell's settings. Unless it is said below, a deep level stays put while those edges move, so its depth changes by that edge's shift.", "It isn't known whether the defect can turn negative.", "At a charge of +1, it has 6 F at 2.17 Å, where Ca had 6 F at 2.24 Å. At a charge of 0 the defect has the localised electron. 58% of its orbital is on one Y, with 20% on one K nearby. The Y's 6 bonds to F, of 2.17 Å, lengthen by between 0.04 and 0.10 Å. The Y moves 0.38 Å relative to those neighbours.", "At a charge of −1 it or the atoms near it can rearrange, but the best such structure that was found misses being stable by 0.43 eV where it comes nearest: it has 6 F at 2.21 to 2.31 Å, where Ca had 6 F at 2.24 Å, and one F atom has moved 1.3 Å off its site.", "These energies put the crystal 1 meV per atom above its competing phases of other formulas, which is within the functional's error, so it is taken as level with them, which narrows the chemical potentials' range or fixes them.", "The following capture's numbers are only for information, and aren't settled, since the energy of one of its two charges isn't. At a charge of 0 the defect can capture a hole from the valence-band top, which frees 7.46 eV. The atoms then move, by 6.5 amu^½ Å in mass-weighted distance, and give 2.03 eV to phonons, so the emission peaks at 5.43 eV. Of that relaxation, 0.64 eV is the correction for the cell's size, mostly for the ions' polarisation beyond it. The motion and its forces are only those within the cell. By the forces that set off that motion, the phonons' mean energy is 33 meV, and so the Huang–Rhys factor is 62. That makes the band 0.61 eV wide at half its height in the cold, and 0.81 eV at 300 K. The two states' parabolas cross 3.6 eV up, which is the classical barrier to capture without light. Any error in HSE06's gap passes into these energies.", "At a charge of 0 the electron settles deeply on Y, whose empty d levels r²SCAN may put far too low, so that charge's energy and levels aren't settled.", "These numbers aren't settled, and are only for information. With the Fermi level at the valence-band top, the formation energy came out at 0.55 eV at a charge of 0. A localised carrier's energy is from an orbital of the distorted cell without it, and moves with its band edge from r²SCAN to HSE06. Counted from the valence-band top, the runs put the level (+1/0) at 7.46 eV.", "F₂ is taken as no richer than at 1000 K and 1 bar, and all else is at 0 K. With the Fermi level less than 6.92 eV above the valence-band top its energy is below zero, so it would form until it had pushed the Fermi level back.", "The remaining notes are on the crystal's structure and ground state.", "Learned potentials relaxed some other structures of this formula and put them higher, and DFT didn't calculate them, so one may still be lower."], "on_the_method": {"known_error": "Twenty donors' levels were 0.15 eV from measured ones on average, but the seven deeper than 0.1 eV were 0.4 off and the worst 1.4; formation energies were 0.5 eV off for Schottky and Frenkel pairs, nearly all in halides, and a like calculation of neutral oxygen vacancies was 0.8 eV off."}}, "run_times": {"this_property": ["Our DFT code, r²SCAN single point (20 atoms, 36 k-points): 8 s on 4 vCPUs (AMD EPYC).", "Our DFT code, HSE06 single point with band energies (20 atoms, 3×3×3 k-mesh, bands at 2 k-points): 80 s on 16 vCPUs (AMD EPYC).", "Our DFT code, r²SCAN single point with band energies (20 atoms, 64 k-points, bands at 4 k-points): 18 s on 4 vCPUs (AMD EPYC).", "Our DFT code, r²SCAN DFPT Γ-point phonons, permittivity and Born charges with their ground state (20 atoms, 36 k-points, further k-points of its own for the field's response): 34 s on 16 vCPUs (AMD EPYC).", "pydefect, finite-size charge corrections, 19 runs: 2 to 3 s each on 4 vCPUs, summing to 43 s.", "Its runs, timed or not, include those on the perfect crystal, and any on an element, but not those behind its hull of competing phases."]}}